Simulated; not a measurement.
{"formula": "La2Nb3Si4", "space_group": "P2_1/c", "property": "Bader charges", "method": {"name": "r²SCAN, with Bader's analysis of the density", "program": "our DFT code", "known_error": "In our tests on over 100 crystals, our DFT code's and VASP's mean charges of an element differed by 0.01 e in the median, and by about 0.3 e at most, in perchlorates, where our DFT code's match a calculation with all the electrons."}, "notes": ["Sites are numbered by element in the order of the structure's list, and are given only where an element's atoms differ by 0.05 e or more.", "A Bader charge is not an oxidation state: in a salt it's usually smaller, and in an alloy it also counts how the atoms share the space.", "Our own script averages the atoms' charges, and gives any maximum of the density on a bond between two like atoms of a non-metal or metalloid to those atoms.", "Electrons between the atoms, as in an electride, count as an atom's unless the density has a maximum there."], "structure": {"cell": {"a": 7.234, "b": 7.231, "c": 7.101, "beta": 108.73}, "sites": [["La", "4e", 0.3187, 0.1642, 0.4361], ["Nb", "2a", 0, 0, 0], ["Nb", "4e", 0.2349, 0.6735, 0.2503], ["Si", "4e", 0.0024, 0.1261, 0.6271], ["Si", "4e", 0.4049, 0.5451, 0.6185]], "relaxed_in": "r²SCAN", "starting_structure": "a calculated one from the Alexandria database"}, "values": {"mean_charges_e": {"La": 1.28, "Nb": 0.78, "Si": -1.22}, "charges_of_unlike_sites_e": {"Si1": -1.19, "Si2": -1.26}, "mean_basin_volumes_Å3": {"La": 20.7, "Nb": 17.0, "Si": 20.9}}, "ground_state": {"method": "r²SCAN", "program": "our DFT code", "energy_above_hull_meV_per_atom": 61, "magnetic_order": "none"}, "run_times": {"this_property": ["Our DFT code, r²SCAN single point with Bader charges (18 atoms, 280 k-points): 30 s on 16 vCPUs (AMD EPYC)."]}}